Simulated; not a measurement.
{"formula": "Ba2B6O9(OH)4", "space_group": "P2_1", "property": "an insulator's gap by self-consistent GW, with excitons in the screening", "method": {"name": "QSGW with the vertex, starting from the crystal as relaxed in r²SCAN", "program": "VASP 6.6.1; our DFT code", "as_run": ["QSGW with the vertex, by VASP on top of our DFT code's G₀W₀, on the structure that r²SCAN relaxed in our DFT code, without spin–orbit coupling or phonons. Starting from HSE06, the levels and orbitals are iterated in both G and the screening, first plainly and then with the attraction between electrons and holes in the screening."], "by_quantity": ["band gap, least direct gap: QSGW with the vertex"], "in_general": "Quasiparticle self-consistent GW, with a vertex that adds the attraction between electrons and holes to its screening, and so removes most of plain QSGW's excess. A like method missed measured gaps by 0.3 eV on average over 101 crystals (Großmann and colleagues, 2025). Spin–orbit coupling and phonons, which both narrow gaps, are left out. Our DFT code calculates the first step and VASP the further cycles. Our own scripts extrapolate the first step in plane waves and k-points, add the cycles' change, corrected for their coarse mesh, and interpolate onto denser bands.", "caveats": ["The vertex's step is from 2 k-points, with 120 filled bands and 41 empty ones. The numerical error is about ±0.39 eV, its largest part from the vertex's bands and cycles."]}, "notes": ["QSGW with the vertex, by VASP on top of our DFT code's G₀W₀, on the structure that r²SCAN relaxed in our DFT code, without spin–orbit coupling or phonons. Starting from HSE06, the levels and orbitals are iterated in both G and the screening, first plainly and then with the attraction between electrons and holes in the screening.", "The attraction between electrons and holes makes the electrons screen more strongly, and that is what narrows the gap."], "structure": {"cell": {"a": 6.837, "b": 8.721, "c": 8.474, "beta": 100.68}, "sites": [["Ba", "2a", 0.1952, 0, 0.2822], ["Ba", "2a", 0.2458, 0.1397, 0.7638], ["H", "2a", 0.184, 0.8017, 0.6051], ["H", "2a", 0.3228, 0.5477, 0.7381], ["H", "2a", 0.3789, 0.8387, 0.0062], ["H", "2a", 0.4416, 0.2692, 0.2095], ["B", "2a", 0.0721, 0.3544, 0.0574], ["B", "2a", 0.0955, 0.3638, 0.3667], ["B", "2a", 0.1403, 0.6344, 0.0527], ["B", "2a", 0.355, 0.5699, 0.4089], ["B", "2a", 0.367, 0.463, 0.9636], ["B", "2a", 0.4577, 0.2935, 0.4526], ["O", "2a", 0.0083, 0.5158, 0.0344], ["O", "2a", 0.0375, 0.2944, 0.2075], ["O", "2a", 0.063, 0.7747, 0.0794], ["O", "2a", 0.0823, 0.8736, 0.5573], ["O", "2a", 0.162, 0.5273, 0.3614], ["O", "2a", 0.2507, 0.2705, 0.4657], ["O", "2a", 0.2669, 0.465, 0.7924], ["O", "2a", 0.2802, 0.337, 0.039], ["O", "2a", 0.3351, 0.6137, 0.0411], ["O", "2a", 0.4087, 0.7232, 0.4078], ["O", "2a", 0.4171, 0.9459, 0.0173], ["O", "2a", 0.4879, 0.721, 0.6908], ["O", "2a", 0.4973, 0.962, 0.5481]], "relaxed_in": "r²SCAN", "starting_structure": "a measured one from the Crystallography Open Database"}, "values": {"band_gap_by_QSGW_with_the_vertex_in_eV": 9.98, "least_direct_gap_by_QSGW_with_the_vertex_in_eV": 9.98}, "notes_on_the_results": {"notes": ["Band gap by QSGW with the vertex: 9.98 eV, direct, at Γ. Other k-points, in another valley or along a flat band, lie so near an edge in energy that whether the gap is direct is too close to tell. Taken at face value, the valence band is 0.01 eV lower at the zone-boundary point k = (0, 0, 0.5) than at Γ. Here k is in the reciprocal axes of the conventional cell.", "Between the two edge states HSE06 gives a gap of 7.23 eV, one step of GW from it gives 9.12, QSGW gives 10.28 and QSGW with the vertex gives 9.98."], "on_the_method": {"uncertainty_of_the_calculation": {"band gap": "0.39 eV"}}}, "run_times": {"this_calculation": ["Our DFT code, G₀W₀@HSE06 quasiparticle energies with their ground state (50 atoms, 8 k-points, 1,247 bands, 100 eV screening cutoff): 94 s on 16 vCPUs (AMD EPYC).", "Our DFT code, G₀W₀@HSE06 quasiparticle energies with their ground state (50 atoms, 16 k-points, 1,247 bands, 100 eV screening cutoff): 3.4 min on 60 vCPUs (AMD EPYC).", "Our DFT code, G₀W₀@r²SCAN quasiparticle energies with their ground state, 2 runs (50 atoms, 2 k-points): 1.7 min (1,247 bands, 100 eV screening cutoff) and 4.0 min (1,333 bands, 105 eV screening cutoff) on 4 vCPUs (Intel Xeon).", "Our DFT code, G₀W₀@r²SCAN quasiparticle energies with their ground state (50 atoms, 2 k-points, 2,510 bands, 165 eV screening cutoff): 52 s on 16 vCPUs (AMD EPYC).", "Our DFT code, G₀W₀@r²SCAN quasiparticle energies with their ground state (50 atoms, 2 k-points, 4,847 bands, 260 eV screening cutoff): 3.1 min on 60 vCPUs (Intel Xeon).", "Our DFT code, r²SCAN single point with band energies, 2 runs (50 atoms, 24 k-points): 17 s (bands at 4 k-points) and 19 s (bands at 1 k-point) on 16 vCPUs."]}}